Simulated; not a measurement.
{"formula": "Ag2CdSnS4", "space_group": "Pc", "property": "self-trapping of a carrier as a small polaron", "of": {"carrier": "electron"}, "method": {"name": "r²SCAN+rVV10 supercell at one k-point, searched from several distortions in PBEsol, with the carrier's self-interaction avoided by taking its energy from an orbital of the distorted, neutral cell and its forces from a run with a twentieth of it, and corrected for the cell's size", "program": "VASP 6.6.1, with our DFT code for the permittivities, and pydefect 0.10.1 for the correction", "known_error": "In 34 cases in oxides and halides, of which only three were free holes, it agreed with measurement on whether a carrier traps itself."}, "notes": ["A starting distortion around a single atom was calculated for Sn and Ag, and for no other element.", "Only a few of the crystal's bonds and sites were distorted, so a trap elsewhere isn't ruled out.", "The values leave out spin–orbit coupling.", "The remaining notes are on the crystal's structure and ground state.", "r²SCAN+rVV10 puts Cu's and Ag's filled d levels too high, so such a compound's gap is typically 0.6 to 1.1 eV too narrow, and can close."], "structure": {"cell": {"a": 6.73, "b": 7.037, "c": 10.608, "beta": 129.5}, "sites": [["Ag", "2a", 0, 0.1566, 0], ["Ag", "2a", 0.2629, 0.3293, 0.7515], ["Cd", "2a", 0.7474, 0.324, 0.2448], ["Sn", "2a", 0.4981, 0.1742, 0.4981], ["S", "2a", 0.1353, 0.3306, 0.2552], ["S", "2a", 0.3736, 0.1474, 0.9961], ["S", "2a", 0.6271, 0.3324, 0.7421], ["S", "2a", 0.8579, 0.1781, 0.5]], "relaxed_in": "r²SCAN+rVV10", "starting_structure": "a calculated one from the Open Quantum Materials Database"}, "values": {"trapping_energy_eV": 0.0}, "ground_state": {"method": "r²SCAN+rVV10", "program": "our DFT code", "energy_above_hull_meV_per_atom": 6, "magnetic_order": "none"}, "notes_on_the_results": {"notes": ["The supercell has 48 atoms, and its images lie 9.7 Å apart. In that cell, at one mean-value k-point, away from Γ, VASP relaxed three starting distortions with PBEsol, in which none bound the electron, and then the likeliest that hadn't stayed localised with r²SCAN+rVV10. In r²SCAN+rVV10, at that k-point, the undistorted cell's lowest empty orbital is 56% on S, 24% on Sn, 14% on Ag and 6% on Cd, counting only what lies within spheres about the atoms, which would miss much of it if it is s-like.", "No self-trapped electron was found. Held on and around one Sn (one with 4 S neighbours), it costs 0.8 eV more than a free one in PBEsol. From the likeliest other starting structure it spread too far to count as localised in both functionals, even when the forces that it exerts on the atoms were artificially increased. So the trapping energy is given as 0. A large polaron, wider than the cell, isn't ruled out."]}, "run_times": {"this_property": ["Our DFT code, r²SCAN single point (16 atoms, 36 k-points): 19 s on 4 vCPUs (AMD EPYC).", "Our DFT code, r²SCAN single point (16 atoms, 96 k-points): 12 s on 16 vCPUs (AMD EPYC).", "Our DFT code, r²SCAN single point with band energies (16 atoms, 72 k-points, bands at 127 k-points): 30 s on 16 vCPUs (AMD EPYC).", "Our DFT code, r²SCAN single point with band energies (16 atoms, 72 k-points, bands at 5 k-points): 36 s on 4 vCPUs (AMD EPYC).", "Our DFT code, r²SCAN DFPT Γ-point phonons, permittivity and Born charges with their ground state (16 atoms, 72 k-points, 294-point k-mesh for the density and further k-points of its own for the field's response): 7.8 min on 16 vCPUs (AMD EPYC).", "pydefect, finite-size charge corrections: 3 s on 4 vCPUs (AMD EPYC)."]}}